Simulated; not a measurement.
{"formula": "La12RuIr6", "space_group": "R-3", "property": "Bader charges", "method": {"name": "r²SCAN, with Bader's analysis of the density", "program": "our DFT code", "known_error": "In our tests on over 100 crystals, our DFT code's and VASP's mean charges of an element differed by 0.01 e in the median, and by about 0.3 e at most, in perchlorates, where our DFT code's match a calculation with all the electrons."}, "notes": ["Sites are numbered by element in the order of the structure's list, and are given only where an element's atoms differ by 0.05 e or more.", "A Bader charge is not an oxidation state: in a salt it's usually smaller, and in an alloy it also counts how the atoms share the space.", "Our own script averages the atoms' charges, and gives any maximum of the density on a bond between two like atoms of a non-metal or metalloid to those atoms.", "Electrons between the atoms, as in an electride, count as an atom's unless the density has a maximum there.", "The values leave out spin–orbit coupling."], "values": {"mean_charges_e": {"La": 1.22, "Ru": -1.81, "Ir": -2.13}, "charges_of_unlike_sites_e": {"La1": 1.25, "La2": 1.18}, "mean_basin_volumes_Å3": {"La": 26.6, "Ru": 32.9, "Ir": 37.6}}, "structure": {"cell": {"a": 12.803, "c": 12.198}, "sites": [["La", "18f", 0.022, 0.215, 0.3931], ["La", "18f", 0.0362, 0.2036, 0.8836], ["Ru", "3a", 0, 0, 0], ["Ir", "18f", 0.0451, 0.2637, 0.6494]], "relaxed_in": "r²SCAN", "starting_structure": "a calculated one from the Alexandria database"}, "ground_state": {"method": "r²SCAN", "program": "our DFT code", "energy_above_hull_meV_per_atom": 0, "magnetic_order": "none"}, "run_times": {"this_property": ["Our DFT code, r²SCAN single point with Bader charges (19 atoms, 160 k-points): 27 s on 16 vCPUs (AMD EPYC)."]}}